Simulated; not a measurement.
{"film": "amorphous In–Ga–Zn oxide (In:Ga:Zn = 1:4:1)", "defect": "an oxygen vacancy", "method": "Plane-wave PAW DFT in VASP 6.6.1, with the potentials In_d, Ga_d_GW, Zn, O and H, at 450 eV, in a periodic amorphous cell of about 72 metal atoms, made self-consistent at the one k-point (¼, ¼, ¼). Each run begins with a rough one in PBEsol, which in a charged cell gives a BRMIX warning, as it starts from neutral atoms. Every run is a single point at a structure that r²SCAN relaxed in our DFT code, in a cell that a learned potential had quenched. A defect's structure is a minimum from a search about one site. It needn't be the lowest there, nor its charge the stable one. The cell has one defect for about 100 O, and a uniform background cancels any charge. Its O are matched to the perfect film's by the least movement, which also names any vacant site, and a distance from the defect is from the nearest of that site and its H. The O K edge is the absorption of X-rays by one O's 1s electron, in the dipole approximation, as the mean of three polarisations. The cell is made self-consistent, without spin, with a whole 1s electron or half of one taken from that O and from the cell, in the meta-GGA r²SCAN or LAK. With that density held, the empty levels are found at four special k-points. A line's energy is its level, plus the cost in total energy of the whole hole in the same functional, plus one constant for each method, which puts crystalline ZnO's highest peak at 537.6 eV, the median of seven published spectra, which span 1.1 eV. Lines are Gaussians, 1 eV wide at half height, and there are no vibrations or excitations of a second electron. Everything is for 528 to 548 eV. The edge is where the cross-section first reaches 0.25 Mb, the mean energy is weighted by it, and a peak is a maximum that stands out by 3% of the highest. An initial-state shift is the depth of r²SCAN's 1s level with no hole, less the mean in the perfect cell. For that, the levels of the half of the atoms that lie furthest from the defect are aligned with the perfect cell's. The O is the hydroxyl's, or at a vacancy the one within 4 Å whose level the vacancy changes most, up or down. It's compared with the O at the same site of the perfect film. A film's spectrum would be the mean over all its O. The initial-state shifts aren't corrected for the charged defect's periodic images or background. In, Ga and Zn count as bonded to O within 2.65, 2.35 and 2.5 Å, and to H within 2.45, 2.2 and 2.25, and H to O within 1.3.", "film's_making": "The film is modelled by 8 cubic, periodic and stoichiometric cells of 174 atoms, with no surface and no hydrogen of their own. A learned potential cooled each from a melt, at 10 K/ps from 1,900 to 700 K, at no pressure. r²SCAN relaxed the cells to zero pressure, though a cube keeps a shear stress of about 1 GPa, and aged them: it put a vacancy (neutral, and +2) or a proton at each O, or a hydride beside each metal atom, relaxed, undid that and relaxed again, and kept any form that was over 0.04 eV lower with no O–O or metal–metal bond. A wider search can still find lower ones. A sputtered or ALD film isn't made so, and its structure may differ.", "known_errors": "At three sites in r²SCAN with a whole hole, a 3×3×3 mesh in place of the four k-points changed the cross-section by 1% on average, and moved the edge and peaks by at most 0.1 eV, though a faint peak can come or go. No larger cell was tried, and no second code has repeated a spectrum.", "lab_check": "Six measured peaks of crystalline β-Ga₂O₃, In₂O₃ and Mg(OH)₂ were compared with our nearest ones. On the scale that we had fixed beforehand, from the highest peaks of ZnO and MgO, r²SCAN's with a whole hole were 1.0 eV off on average, or 30% of the peaks' spacing, which misses our bar of 15%. That matched different peaks of MgO, so after seeing the spectra we set the scale here on ZnO alone. On it the miss is 0.5 eV (15%) with a whole hole in either functional, which is no fresh test. Half a hole does as well on the oxides, but gives no separate first peak in the hydroxide. The heights weren't checked, and we found no measured spectrum of a film like these or of a defect.", "series": "O K edges: oxygen vacancies in amorphous In–Ga–Zn oxide (In:Ga:Zn = 1:4:1)", "cell": {"name": "cell 6, site 126", "atoms_with_no_defect": "In12 Ga48 Zn12 O102", "side_Å": 13.08, "film's_density_g/cm³": 5.53}, "charge": "+2", "metals_about_the_vacant_site_in_the_perfect_film": "Ga2Zn", "atoms_within_4_Å_of_the_defect_or_described_below,_by_their_numbers_in_this_cell,_xyz_in_Å": "the vacant site: 0.00 0.00 0.00; Ga 48: -1.67 0.43 -1.10; O 149: -0.25 -0.07 -2.17; O 126: -2.07 0.29 0.67; Ga 22: 1.43 -0.69 -1.69; O 118: 2.41 0.47 -0.62; Ga 58: -1.45 -1.01 1.85; Zn 68: 0.44 1.67 2.03; O 116: -0.90 -2.49 0.96; O 143: -0.42 0.19 2.82; O 160: 1.31 -2.48 -1.35; O 101: -1.70 2.25 -1.47; O 151: 0.40 3.26 0.76; In 10: 1.14 -3.17 0.69; O 109: 2.70 -1.79 1.16; O 135: -2.77 -0.80 -1.95; O 100: 2.37 1.64 2.01; O 168: 0.87 2.80 -2.22; Ga 31: 3.68 -0.50 0.32; Zn 61: 0.00 1.46 -3.45; Ga 54: -0.50 3.62 -0.90; O 166: 2.22 0.02 -3.22", "about_this_form": ["A wider search in r²SCAN has since found a lower form at this site and charge.", "The film doesn't go back once this defect is undone, so its changes include a lasting rearrangement."], "O": "atom 149", "is": "the most changed O within 4 Å", "neighbours_(and_how_many_O_each_metal_has)": "Ga at 1.84 Å (4 O), Ga at 1.86 Å (4 O), Zn at 2.01 Å (4 O)", "from_the_defect_Å": 2.18, "in_the_perfect_film": "Zn at 1.95 Å (5 O), Ga at 1.98 Å (5 O), Ga at 1.99 Å (5 O), Ga at 2.02 Å (5 O)", "moved_from_there_Å": 0.47, "initial-state_shift_in_r²SCAN_eV": 0.47, "of_which_the_change_from_the_perfect_film_eV": 0.58, "absorption_in_the_perfect_film": {"cross-section_in_Mb_at_every_0.5_eV_from_528_eV": {"r²SCAN, whole hole": "0.00 0.00 0.00 0.00 0.00 0.00 0.01 0.03 0.09 0.19 0.29 0.40 0.60 0.97 1.31 1.28 1.07 0.86 0.74 0.73 0.82 0.91 0.88 0.72 0.57 0.53 0.55 0.53 0.52 0.54 0.54 0.54 0.52 0.43 0.35 0.31 0.30 0.31 0.34 0.38 0.43", "r²SCAN, half a hole": "0.00 0.00 0.00 0.00 0.00 0.01 0.03 0.07 0.14 0.20 0.24 0.32 0.50 0.79 1.07 1.20 1.13 0.96 0.84 0.87 1.03 1.16 1.12 0.92 0.74 0.70 0.70 0.68 0.68 0.67 0.68 0.71 0.66 0.54 0.44 0.38 0.36 0.38 0.41 0.47 0.49", "LAK, whole hole": "0.00 0.00 0.00 0.00 0.00 0.00 0.01 0.04 0.10 0.20 0.28 0.39 0.59 0.97 1.29 1.24 1.03 0.81 0.69 0.71 0.79 0.86 0.83 0.68 0.53 0.50 0.53 0.51 0.51 0.53 0.53 0.53 0.51 0.43 0.34 0.30 0.29 0.30 0.34 0.38 0.43"}, "peaks_in_eV_(and_Mb)": {"r²SCAN, whole hole": "535.2 (1.34), 538.6 (0.91)", "r²SCAN, half a hole": "535.5 (1.20), 538.6 (1.17), 543.5 (0.71)", "LAK, whole hole": "535.1 (1.31), 538.6 (0.87)"}, "edge_eV": {"r²SCAN, whole hole": 532.79, "r²SCAN, half a hole": 533.07, "LAK, whole hole": 532.82}, "mean_energy_eV": {"r²SCAN, whole hole": 539.08, "r²SCAN, half a hole": 539.49, "LAK, whole hole": 539.08}}, "absorption_with_the_defect": {"cross-section_in_Mb_at_every_0.5_eV_from_528_eV": {"r²SCAN, whole hole": "0.00 0.00 0.00 0.00 0.00 0.00 0.01 0.04 0.11 0.25 0.49 0.68 0.82 0.99 1.18 1.11 0.84 0.73 0.73 0.79 0.91 0.94 0.74 0.57 0.54 0.51 0.48 0.49 0.45 0.42 0.42 0.43 0.41 0.38 0.36 0.36 0.34 0.32 0.34 0.37 0.38", "r²SCAN, half a hole": "0.00 0.00 0.00 0.00 0.00 0.00 0.01 0.05 0.13 0.27 0.39 0.50 0.66 0.87 1.13 1.18 1.02 0.90 0.82 0.84 1.03 1.13 0.98 0.82 0.72 0.67 0.68 0.63 0.56 0.54 0.55 0.54 0.50 0.46 0.46 0.43 0.37 0.38 0.42 0.43 0.43", "LAK, whole hole": "0.00 0.00 0.00 0.00 0.00 0.00 0.02 0.07 0.15 0.31 0.53 0.68 0.78 0.94 1.14 1.05 0.80 0.74 0.73 0.76 0.86 0.85 0.66 0.53 0.53 0.50 0.48 0.47 0.42 0.39 0.41 0.42 0.40 0.38 0.36 0.35 0.33 0.32 0.34 0.36 0.37"}, "peaks_in_eV_(and_Mb)": {"r²SCAN, whole hole": "535.1 (1.20), 538.3 (0.96)", "r²SCAN, half a hole": "535.3 (1.21), 538.4 (1.13)", "LAK, whole hole": "535.1 (1.16), 538.2 (0.88)"}, "edge_eV": {"r²SCAN, whole hole": 532.49, "r²SCAN, half a hole": 532.45, "LAK, whole hole": 532.34}, "mean_energy_eV": {"r²SCAN, whole hole": 538.82, "r²SCAN, half a hole": 539.21, "LAK, whole hole": 538.76}}, "change_from_the_perfect_film_eV": {"edge": {"r²SCAN, whole hole": -0.3, "r²SCAN, half a hole": -0.62, "LAK, whole hole": -0.48}, "mean energy": {"r²SCAN, whole hole": -0.26, "r²SCAN, half a hole": -0.28, "LAK, whole hole": -0.32}}, "run_times": ["r²SCAN ground state, with core levels and field gradients, in VASP, 2 runs (173 to 174 atoms): 579 to 1,046 s each on 16 vCPUs (AMD EPYC, Intel Xeon).", "r²SCAN single point with a core hole, and its absorption at that density, in VASP, 2 runs (173 to 174 atoms): 2,031 to 3,455 s each on 16 vCPUs (AMD EPYC, Intel Xeon).", "r²SCAN single point with half a core hole, and its absorption at that density, in VASP, 2 runs (173 to 174 atoms): 2,364 to 2,742 s each on 16 vCPUs (AMD EPYC, Intel Xeon).", "LAK single point with a core hole, and its absorption at that density, in VASP, 2 runs (173 to 174 atoms): 2,290 to 5,285 s each on 16 vCPUs (Intel Xeon).", "LAK ground state, with core levels and field gradients, in VASP, 2 runs (173 to 174 atoms): 741 to 875 s each on 16 vCPUs (AMD EPYC, Intel Xeon)."]}